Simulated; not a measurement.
{"formula": "Ba4Zn3Ge", "space_group": "Pmm2", "property": "magnetic moments under pressure", "method": {"name": "r²SCAN, from cells of slightly less and more volume with the shape and atoms relaxed, at 0 K", "program": "dft", "known_error": "In our tests of r²SCAN on three strongly magnetic metals, the net moment's fall with pressure was within 12% of the measured one in two of them, but three times too small in YFe₂, and in 29 crystals whose d ln m/d ln V was 1 or more, another meta-GGA found no magnetic order in half, and typically differed by a factor of two in the rest."}, "caution": "Some of these results are doubtful; see the notes after them.", "values": {"log_moment_slope_with_log_volume": -0.46, "hydrostatic_bulk_modulus_GPa": 18.4}, "structure": {"cell": {"a": 4.609, "b": 4.89, "c": 12.542}, "sites": [["Ba", "1a", 0, 0, 0], ["Ba", "1b", 0, 0.5, 0.4979], ["Ba", "1c", 0.5, 0, 0.7294], ["Ba", "1d", 0.5, 0.5, 0.2061], ["Zn", "1a", 0, 0, 0.306], ["Zn", "1b", 0, 0.5, 0.809], ["Zn", "1c", 0.5, 0, 0.3989], ["Ge", "1d", 0.5, 0.5, 0.9254]], "relaxed_in": "r²SCAN", "starting_structure": "a calculated one from the Alexandria database"}, "ground_state": {"method": "r²SCAN", "program": "dft", "energy_above_hull_meV_per_atom": 71, "magnetic_order": "ferromagnetic", "kind_of_order_is_decided_in_this_method": false}, "notes_on_the_results": {"notes": ["With 2% less and more volume (steps of 0.02 in ln V), and the shape and atoms relaxed, in the same magnetic order, the pressure changes by +0.38 and −0.35 GPa, which is a bulk modulus of 18.4 GPa. Each 1% of volume changes a by 0.15%, b by 0.01% and c by 0.84%.", "The integral of the spin density's size, which is 0.13 μB per atom, changes by +1.19% when squeezed and by −0.66% when stretched, so d ln m/d ln V is −0.46. The net moment changes by +0.044 and −0.035 μB per formula unit.", "Its elastic constants didn't settle whether the structure is mechanically stable, and these results are for it with its symmetry kept.", "The remaining notes are on the crystal's structure and ground state.", "The magnetic order is undecided, since no order with opposed spins was tried. DFT often gives a metal weak moments that the real one lacks, so this one's may not be real."]}, "run_times": {"this_property": ["r²SCAN relaxation in a fixed cell, 8 runs (8 atoms, 336 k-points, spin-polarised): from 50 s (2 steps) to 4.1 min (4 steps) on 16 vCPUs, summing to 22 min."]}}